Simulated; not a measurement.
{"formula": "LiCaI3", "space_group": "P2_1/m", "property": "orbital make-up of the electronic states", "method": {"name": "r²SCAN+rVV10, with Löwdin's projections of the states", "program": "our DFT code", "known_error": "In our tests on 61 crystals, our DFT code and VASP agreed within 0.05 eV on a centre and 1 point on a share nine times in ten, but another choice of orbitals often changes a share by 10 to 60% of itself, and typically moves a centre by 0.1 eV, or by 0.3 for an early metal's d and 0.7 for a metal's p."}, "notes": ["Our DFT code projects the states on free atoms' orbitals, made orthogonal by Löwdin's method, and our own script averages over energy, so counts and shares are approximate.", "A shell's centre is the mean energy of the middle 80% of its filled states, over all its element's atoms, and its marks are the means around their 10% and 90% points. Its count includes its share of the bonds, so a formally empty shell has one too.", "Energies are from the valence-band top, and states are counted down to −17 eV. A shell may have gaps between its marks, so its centre is a mean and needn't be a level. Weight in a distant band can pull a mark far out, and the centre too.", "The shares of the highest filled and the lowest empty state are means over any states that are degenerate with them. Those within 0.3 eV can differ, since a flatter band nearby can outweigh that state.", "The rest of the states lies in shells that aren't named, such as most elements' outer s, or in no orbital, as between the atoms. Most metals' empty p shells aren't projected on, so their neighbours' counts and shares take in part of that weight.", "The empty d shell of Ca is projected on for the shares, and not for the counts.", "The d shell of Ca is wide enough to take in part of the neighbours' states, so its weight in the filled states can be too high.", "These states are calculated without spin–orbit coupling, which would split I 5p.", "The remaining notes are on the crystal's structure and ground state.", "The gap of a halide in r²SCAN+rVV10 is typically 25 to 35% too narrow, by our tests.", "With spin–orbit coupling a gap in r²SCAN+rVV10 is usually too narrow, so it needn't be nearer the real one than the gap without."], "values": {"filled_shells": {"I 5p": {"electrons_per_atom": 5.7, "centre_eV": -1.28, "lower_mark_eV": -2.3, "upper_mark_eV": -0.5}}, "shares_within_0.3_eV_of_the_valence_band_top_percent": {"I 5p": 97, "Ca 3d": 2, "the rest": 1}, "shares_within_0.3_eV_of_the_conduction_band_bottom_percent": {"Ca 3d": 81, "I 5p": 4, "the rest": 15}, "shares_of_the_highest_filled_state_percent": {"I 5p": 99, "the rest": 1}, "shares_of_the_lowest_empty_state_percent": {"Ca 3d": 79, "I 5p": 3, "the rest": 18}}, "structure": {"cell": {"a": 7.579, "b": 4.543, "c": 10.767, "beta": 93.02}, "sites": [["Li", "2e", 0.1313, 0.25, 0.415], ["Ca", "2e", 0.4016, 0.25, 0.8315], ["I", "2e", 0.0456, 0.25, 0.6665], ["I", "2e", 0.467, 0.25, 0.337], ["I", "2e", 0.7491, 0.25, 0.002]], "relaxed_in": "r²SCAN+rVV10", "starting_structure": "a calculated one from the Alexandria database"}, "ground_state": {"method": "r²SCAN+rVV10", "program": "our DFT code", "energy_above_hull_meV_per_atom": 17, "magnetic_order": "none"}, "run_times": {"this_property": ["Our DFT code, r²SCAN+rVV10 single point with density of states, 2 runs (10 atoms, 72 k-points, 576-point k-mesh for the density of states): 39 to 58 s each on 16 vCPUs (Intel Xeon).", "Of these, the runs added for the analysis of the shells (methods run: r²SCAN+rVV10) used 15 vCPU-minutes.", "Of these, the runs added for the analysis of the band edges (methods run: r²SCAN+rVV10) used 10 vCPU-minutes.", "A calculation may also rest on runs that weren't added for it."]}}